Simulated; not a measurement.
{"material": "amorphous Al₆₅P₂₄B₁₁ oxide", "nominal_atomic_percent": {"Al": 23.72, "B": 4.01, "O": 63.5, "P": 8.76}, "how_its_cells_were_made": "The learned potential PET-MAD-S 1.6 cooled 6 melts of about 100 atoms (starting temperature 3900 to 4400 K) at 110 to 120 K/ps, with its pressure corrected to DFT's, to 45% of their starting temperature, and then to 300 K in a few ps. VASP, in r²SCAN+rVV10 without spin, then relaxed each glass's atoms and volume at 0 K. Springs kept the hot anions from pairing. So fast a quench leaves more disorder than a real glass has, and the composition may really crystallise or unmix.", "cell": "Number 2 of 6. One cell's values scatter about the glass's.", "atoms_in_the_cell": {"Al": 24, "B": 4, "O": 62, "P": 8}, "structure": {"method": "A learned potential's quench, last relaxed in r²SCAN+rVV10 by our DFT code.", "cubic_cell_side_angstrom": 10.645, "positions_angstrom": {"Al": [[6.23, 0.23, 3.86], [7.03, 3.47, 4.2], [10.04, 7.55, 9.65], [8.37, 3.57, 6.9], [3.34, 5.93, 0.29], [2.33, 1.29, 6.02], [0.26, 0.68, 2.49], [6.08, 5.69, 5.51], [5.99, 9.53, 8.73], [8.71, 6.52, 1.76], [9.0, 9.98, 8.08], [5.78, 1.17, 6.39], [6.75, 7.82, 3.21], [0.36, 5.5, 5.07], [9.85, 3.55, 1.53], [5.1, 4.31, 2.4], [5.91, 10.0, 1.03], [3.36, 10.13, 2.61], [5.92, 6.96, 0.16], [1.81, 3.18, 3.15], [6.62, 8.54, 6.29], [4.13, 2.04, 4.26], [0.3, 10.56, 10.32], [3.91, 8.01, 8.53]], "B": [[9.79, 3.63, 4.64], [3.46, 7.56, 4.02], [3.28, 9.96, 10.4], [7.22, 1.2, 8.22]], "O": [[8.26, 0.72, 8.89], [6.46, 1.01, 0.72], [9.07, 4.93, 2.21], [5.2, 8.47, 7.48], [6.9, 6.93, 1.69], [8.94, 7.04, 8.38], [3.31, 6.26, 3.47], [9.81, 6.74, 5.45], [7.49, 9.17, 7.8], [5.97, 2.07, 4.7], [7.57, 0.98, 2.91], [3.95, 9.64, 9.23], [0.5, 2.43, 2.14], [8.16, 4.68, 8.24], [8.55, 2.42, 1.03], [5.95, 4.91, 3.82], [1.92, 4.68, 2.17], [10.62, 4.3, 0.12], [9.74, 4.29, 5.86], [1.5, 1.95, 7.36], [6.97, 6.57, 6.98], [0.65, 6.3, 9.36], [3.81, 3.26, 2.97], [9.85, 10.38, 6.56], [6.49, 3.08, 2.24], [0.34, 1.55, 9.5], [6.82, 6.27, 9.5], [6.24, 10.27, 5.54], [3.2, 7.64, 5.37], [5.94, 0.61, 8.23], [0.74, 3.93, 8.48], [4.26, 7.1, 10.0], [1.81, 0.05, 2.74], [4.83, 5.4, 1.05], [7.2, 2.12, 7.17], [1.97, 10.09, 10.44], [2.82, 6.97, 7.68], [4.05, 1.39, 6.09], [8.65, 7.58, 3.34], [7.12, 4.27, 5.81], [4.54, 0.56, 3.35], [10.11, 10.63, 1.15], [1.52, 10.39, 5.7], [2.22, 6.91, 1.31], [10.21, 9.31, 9.2], [3.74, 8.57, 3.25], [2.32, 2.19, 4.54], [0.85, 6.53, 3.52], [4.08, 10.08, 0.93], [6.11, 7.4, 4.79], [0.4, 3.97, 4.1], [10.53, 8.91, 4.56], [1.89, 5.52, 5.93], [9.51, 7.38, 0.58], [8.75, 3.01, 4.08], [2.41, 4.74, 10.09], [6.26, 8.85, 10.41], [6.34, 9.43, 2.67], [4.39, 5.58, 6.21], [10.27, 0.67, 4.24], [9.68, 2.45, 7.53], [8.23, 8.69, 5.43]], "P": [[7.32, 1.86, 1.69], [0.35, 2.4, 8.24], [1.98, 6.13, 2.6], [3.09, 6.36, 6.3], [0.92, 4.86, 9.74], [9.3, 7.94, 4.72], [7.72, 6.14, 8.27], [0.05, 10.33, 5.3]]}}, "density": {"method": "The volume that VASP's r²SCAN+rVV10 gave after the learned potential's quench.", "known_error": "It was 4% from the measured density (root mean square) in 45 oxide glasses and dense films.", "g_per_cm3": 2.66}, "thermal_conductivity": {"method": "Calculated by the harmonic theory of Allen and Feldman, in r²SCAN+rVV10 without spin, by our plane-wave PAW DFT code. That relaxed the cell's atoms again at its volume, to 0.003 eV/Å, and found its force constants by perturbation theory, at 500 eV and Γ. They were interpolated to 4×4×4 wavevectors, with the long-ranged forces of the Born charges. A mode's diffusivity sums its couplings to the others by the heat flux, and we gave that sum's delta function a Gaussian's standard deviation of 1.6 meV, which is four spacings of the lower half of the modes. The modes have Bose–Einstein statistics, and the structure is frozen at every temperature. Anharmonicity, the long free paths of sound waves, any electrons' heat and a film's interfaces are left out.", "known_error": "It usually reads low, and it failed its check on films. For about 55 bulk oxide glasses at room temperature, it gave a median 0.8 of the measured value, and 0.65 to 1.1 for eight in ten. About a quarter of those were measured as diffusivities, which we multiplied by our own heat capacities. For 19 oxide and nitride films the median was 0.8 too, but that range was 0.5 to 1.6, and it predicted the changes between one laboratory's films no better than assuming none. In–Zn and In–Ga–Zn oxides read 0.45 to 0.75, and no oxide of Hf or Zr could be checked. Other temperatures are nearly unchecked, and the cold values can be much lower still, as Si₃N₄'s was at 100 K.", "at_300_k_w_per_m_k": 0.988, "along_x_y_and_z_at_300_k_w_per_m_k": [0.989, 1.03, 0.945], "by_temperature_w_per_m_k": {"100 K": 0.434, "150 K": 0.642, "200 K": 0.796, "250 K": 0.907, "300 K": 0.988, "400 K": 1.09, "500 K": 1.16, "600 K": 1.2}}, "dielectric_response": {"method": "Perturbation theory in r²SCAN+rVV10 by our DFT code, on a shifted 2×2×2 mesh, with the ions' part from the harmonic modes at Γ. One soft mode can dominate that part in a cell.", "known_error": "These weren't themselves checked against measurements. In 356 oxide cells both constants were a median 2% above those of a method in VASP, whose static constant erred by about 25% against measured oxides. That one was 1.6 to 1.8 times too high for five of nine films with much La or Zr, and only 0.4 to 0.6 of the four highest measured constants, those of Nb₂O₅, SrTa₂O₆, LaLuO₃ and a bismuth borate.", "electronic_dielectric_constant": 2.44, "static_dielectric_constant": 5.53, "mean_born_charges_e": {"Al": 2.75, "B": 2.07, "O": -1.66, "P": 3.53}}, "run_times": ["r²SCAN+rVV10 relaxation, perturbation theory with a field and Allen–Feldman sums in our DFT code (98 atoms): 382 s on 16 vCPUs (AMD EPYC)."]}